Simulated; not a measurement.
{"what": "Modifying a surface, as before an etch: OH replaced by F, on Si(100)-(2×1), with one OH and one H on each dimer, and every OH on the same side of the row", "coverage": "1 exchange in the cell, which is 0.8 per nm², or 1/8 for each (1×1) cell of the unreconstructed face", "series": "The coverage changes, through 1, 2, 3 and 4 in the cell.", "method": "Plane-wave PAW DFT in our DFT code, with a smooth cutoff centred on 570 eV, a Γ-centred 3×3 mesh, a dipole correction, and Gaussian smearing of 0.02 eV, extrapolated to zero. Slabs and gases were relaxed in r²SCAN+rVV10. RPBE, rev-vdW-DF2 and HSE06 are single points on the r²SCAN+rVV10 structures and lattice, and of those only rev-vdW-DF2 has dispersion. The cell keeps the untreated lattice, so a modified layer can be strained. Energies have no zero-point, thermal or spin–orbit terms, and none is a barrier. Each slab's energy had a search for lower electronic states, spin-polarised ones included (a lighter one in HSE06). Each gas is the lowest of a few shapes, in each functional's own lowest spin, which needn't be the measured ground state.", "starting_surface": "H₂₄O₄Si₅₆, over 118.2 Å². The slab was cut from the bulk crystal, with 7 atomic layers and an H-capped back. The lowest 2 layers and their H are held. The best arrangements from annealing with the learned potential PET-MAD-S were at most 0.01 eV lower in DFT.", "search": "Basin hopping with short anneals, on the learned potentials PET-MAD-XS and PET-MAD-S (1.6), which have no spin, tried 3,500 structures, with the added atoms on the surface, in its bonds and beneath it. The lowest structures on like materials and with other added elements were also tried here, first on a learned potential. The surface's own atoms could move, but none was added or lost beyond the exchange, which fixes only the net composition. A structure didn't count if a molecule had come off (but for a hydride that hydrogen bonds hold), if two like added atoms had bonded, if one lay among the held atoms, or if it stood over 6 Å above the starting top. Nor did one in which another OH had come apart, though that can be downhill by itself. DFT calculated 12 of them and relaxed 12, with PET-MAD-S choosing the optimiser's steps. The lowest in this cell needn't be the real surface's form, nor one that it can reach.", "known_errors": "This kind's check against measurements passed for structures, and missed for energies and levels. In r²SCAN+rVV10, 25 bond lengths of adatoms on metals, Si and Ge were off by a mean 1.3% (0.03 Å), and the commonest site was right in all 30 layers, though for I on Ni(100) the lowest structure was a rebuilt one, and not the measured overlayer. It overbound H, O, Cl and I on metals by a mean 12% of the bond to the free atom (0.41 eV in 14 cases, against a mark of 8%), and by 28% in the four with a halogen. On those 14, rev-vdW-DF2 erred by 12% and RPBE by 5%. They take the lowest calculated coverage, which can be below the measured one. In r²SCAN+rVV10, eight changes of a work function, ionisation energy or electron affinity were off by a mean 38% (0.51 eV, against a mark of 25%), and 11 of 12 measured signs were right. The largest error was 87% (2.6 eV), for O on diamond, where the search found a rebuilt layer that the real surface needn't have. No binding energy was checked on a semiconductor. Against nine measured enthalpies of reactions among main-group gases, the bare electronic energies were off by a mean 2% (0.16 eV) in r²SCAN+rVV10, 8% in RPBE, 5% in rev-vdW-DF2 and 2% in HSE06. Against four of tungsten's fluorides, which also lack spin–orbit coupling, r²SCAN+rVV10 overbound by a mean 7% (0.9 eV). Removal energies haven't been checked against measurements, and aren't etch rates. They can jump by several eV between coverages, with how well the hole heals. Of about 1,600 whose remaining atoms another calculation also reached, a fifth were over 10% lower with the rest in its lowest known form. RPBE's removal energies can be far below the others'. In one test each on Si, TiN and HfO₂, relaxing the slabs in RPBE at its own volume raised them by 1, 5 and 19% (up to 0.65 eV), which closed under a fifth of that difference. A second search, twice as hard and from another seed, ended over 0.05 eV a cell above or below the first in 3 of 78 plain overlayers, and in 33 of 76 rebuilt layers. Those 33 differed by a median 3% of the mean reaction energy (0.04 eV), and four by over 10%. On the same structures and one k-point, VASP differed from our DFT code by a mean 0.7% in both 173 reaction energies (0.01 eV) and 100 removal energies (0.03 eV).", "lowest_structure_in_r²SCAN+rVV10": "The added atoms lie on the surface, and break none of its back bonds.", "reaction_energies_eV (negative is downhill)": [{"reaction": "OH(surface) + HF(g) → F(surface) + H₂O(g)", "mean_from_the_starting_surface": {"r²SCAN+rVV10": -0.35, "RPBE": -0.39, "rev-vdW-DF2": -0.33, "HSE06": -0.35}, "methods_on_its_sign": "they agree"}, {"reaction": "OH(surface) + 1/2 F₂(g) → F(surface) + 1/2 O₂(g) + 1/2 H₂(g)", "mean_from_the_starting_surface": {"r²SCAN+rVV10": -0.68, "RPBE": -0.72, "rev-vdW-DF2": -0.61, "HSE06": -0.64}, "methods_on_its_sign": "they agree"}], "taking_off_an_atom": {"about": "The energy to take one atom of the surface into the gas, alone or with ligands from within 5 Å. PET-MAD-S ranked up to 12 unlike atoms that have enough within that reach, mostly with only their own and the nearest others, and DFT relaxed what the easiest of those left behind. That had no further search, so each value is an upper bound on its reaction's energy in this cell. A lone atom was taken from a modified site. Bonds and moves are net changes, since a like atom can drop into the hole. Only these products were tried.", "from_this_surface": [{"leaves_as": "SiF(g)", "its_unpaired_electrons_in_r²SCAN+rVV10": 1, "energy_eV": {"r²SCAN+rVV10": 6.25, "RPBE": 5.31, "rev-vdW-DF2": 5.76, "HSE06": 6.15}, "methods_on_the_sign": "they agree", "bonds_cut": {"Si–Si": 3}, "its_ligands": "It had 1 of its 1 ligand already. For this product no atom was tried with its neighbours' ligands, which could cost less.", "atoms_tried": 1, "largest_move_of_the_rest_Å": 1.0, "with_the_rest_in_its_lowest_known_form": {"about": "Another calculation reached a lower structure of the remaining atoms, by taking SiCl off the surface with OH replaced by Cl (1 in the cell). Getting there from this one may take several hops, which weren't calculated.", "energy_eV": {"r²SCAN+rVV10": 6.13, "RPBE": 5.25, "rev-vdW-DF2": 5.62, "HSE06": 6.05}}}], "from_the_starting_surface": [{"leaves_as": "SiH(g)", "its_unpaired_electrons_in_r²SCAN+rVV10": 1, "energy_eV": {"r²SCAN+rVV10": 6.89, "RPBE": 5.98, "rev-vdW-DF2": 6.42, "HSE06": 6.82}, "methods_on_the_sign": "they agree", "bonds_cut": {"Si–Si": 3}, "its_ligands": "It had 1 of its 1 ligand already. For this product no atom was tried with its neighbours' ligands, which could cost less.", "atoms_tried": 1, "largest_move_of_the_rest_Å": 0.81}]}, "the_modified_layer": {"about": "All in r²SCAN+rVV10, as means over each group. For the surface's own atoms, two numbers are the values before and after the modification. Bonds are judged by distance. A back bond joins two of the starting surface's atoms, other than H and terminal groups, and counts as broken once it's 25% longer or another atom has gone into it. ICOHP (more negative for a stronger covalent bond, and not a bond energy) and the bond order ICOBI come from our DFT code's own, still provisional projection, and compare only between bonds of the same elements. Bader's charges are left out where their basins are in doubt. Löwdin's depend on the projection, and show only trends.", "added_atoms": [{"atoms": "1 F, bonded to 1 Si", "height_over_those_Å": 1.52, "Bader_charge_e": -0.89, "Löwdin_charge_e": -0.48, "F–Si": {"length_Å": 1.619, "ICOHP_eV": -7.86, "ICOBI": 0.64}}], "lowest_and_highest_added_atom_over_the_starting_top_Å": [-0.54, -0.54], "mean_distance_to_the_nearest_like_added_atom_Å": {"F": 10.87}, "the_surface's_atoms": [{"atoms": "1 Si, bonded to 1 F of the added atoms", "rise_Å": -0.02, "Bader_charge_e": [0.88, 0.78], "change_of_Löwdin_charge_e": 0.07, "back_bonds_an_atom": {"before": 3.0, "kept": 3.0}, "kept_back_bonds": {"to": "Si", "length_Å": [2.38, 2.376], "ICOHP_eV": [-5.41, -5.48], "ICOBI": [0.887, 0.898]}}], "broken_back_bonds_in_the_cell": 0}, "levels_eV": {"about": "The edges are the highest filled and lowest empty levels on the mesh, from the vacuum over the top face. The whole slab's are often states of its untreated back, so the upper half's take only levels with a third or more of their weight above about the starting slab's middle, and can jump by 1 eV or more as a level crosses that share. They are a thin slab's, which may be surface states, and aren't the bulk's ionisation energy or electron affinity.", "edges": {"r²SCAN+rVV10": {"before": {"whole_slab": [-4.9, -3.56], "upper_half": [-4.9, -3.56]}, "after": {"whole_slab": [-5.13, -3.79], "upper_half": [-5.13, -3.79]}}, "HSE06": {"before": {"whole_slab": [-5.19, -3.41], "upper_half": [-5.19, -3.41]}, "after": {"whole_slab": [-5.43, -3.66], "upper_half": [-5.43, -3.66]}}}, "rise_of_the_vacuum_level_over_the_held_atoms'_potential": {"r²SCAN+rVV10": 0.24, "RPBE": 0.24, "rev-vdW-DF2": 0.23, "HSE06": 0.25}}, "other_structures": {"others_that_r²SCAN+rVV10_relaxed_to_within_0.01_to_0.2_eV_a_cell": 8}, "structure": {"about": "Relaxed in r²SCAN+rVV10, in Cartesian Å, and without its 56 deepest atoms.", "cell": [[10.872, 0.0, 0.0], [0.0, 10.872, 0.0], [0.0, 0.0, 30.0]], "added": ["F 2.91 5.37 12.44"], "others": ["H 5.06 7.64 13.03", "H 7.71 10.41 12.98", "H 10.20 2.09 12.89", "O 0.01 2.65 12.49", "O 5.60 8.21 12.48", "O 8.30 0.08 12.46", "H 5.31 2.86 12.35", "H 2.58 0.12 12.35", "H 8.02 5.57 12.34", "H 10.73 8.30 12.34", "Si 0.48 2.20 10.96", "Si 2.21 0.50 10.95", "Si 5.96 7.66 10.95", "Si 4.95 3.20 10.94", "Si 7.66 5.93 10.94", "Si 10.37 8.66 10.94", "Si 8.67 10.38 10.93", "Si 3.26 4.92 10.92", "Si 1.42 4.00 9.76", "Si 4.01 1.42 9.74", "Si 9.45 6.86 9.73", "Si 6.74 4.14 9.73", "Si 1.29 9.58 9.73", "Si 4.16 6.73 9.72", "Si 6.87 9.44 9.72", "Si 9.60 1.28 9.69"]}, "run_times": ["r²SCAN+rVV10 relaxation of the starting surface in our DFT code, with other functionals' single points (84 atoms): 298 s on 16 vCPUs (AMD EPYC).", "r²SCAN+rVV10 relaxations of a gas in our DFT code, with other functionals' single points, 7 runs (2 to 3 atoms): 29 to 1,851 s each on 8 vCPUs (AMD EPYC).", "r²SCAN+rVV10 relaxations with the treatment undone, in our DFT code (84 atoms): 302 s on 16 vCPUs (AMD EPYC).", "r²SCAN+rVV10 relaxations of the surfaces that products leave behind, in our DFT code, with other functionals' single points, 2 runs (81 to 82 atoms): 1,045 to 1,317 s each on 16 vCPUs (AMD EPYC).", "HSE06 single points in our DFT code, from r²SCAN+rVV10's states (84 atoms): 50 s on one H100.", "basin hopping on the learned potentials PET-MAD-XS and PET-MAD-S (1.6), 2 runs (83 atoms): 665 to 1,059 s each on 16 vCPUs (AMD EPYC).", "r²SCAN+rVV10 relaxations of a coverage's candidates in our DFT code, with other functionals' single points (83 atoms): 1,214 s on 16 vCPUs (AMD EPYC).", "relaxations with a learned potential, and not DFT, 2 runs (83 atoms): 1 s each on one shared H100.", "HSE06 single points in our DFT code, from r²SCAN+rVV10's states (83 atoms): 44 s on one H200."]}